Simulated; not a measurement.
{"series": "The ions of TiCpₙMe2, in the gas", "what_changes": "the number of Cp ligands, n", "about": "These values are gathered from the members' own records, and the series may have further members that aren't given here. A pair of members is compared in the methods that have both. The methods disagree on it if two put it in opposite orders, each by more than any stated margin, and it's otherwise too close to tell if one is within that margin. Signs are counted likewise. A percentage is null where the mean size is within the margin. Agreement between methods doesn't show that they're right.", "quantities": [{"quantity": "the vertical ionisation energy, in eV", "methods_and_checks": ["Single points in PySCF, in a triple-zeta basis with diffuse functions (quadruple zeta for CCSD(T)), on ωB97X-D3(BJ) structures, with a shared spin–orbit shift and, unless the value is vertical, zero-point energy. A member may never have been made. The check that follows covers only the members that are marked as within it. On 24 measured vertical ionisation energies of transition metals' compounds (d⁰ and d¹⁰ halides and oxides, metallocenes and two carbonyls), ωB97M-V is off by a mean of 0.22 eV (2.3%), which passes the limit of 5% that was set beforehand, as do its trends."], "members": [{"member": "TiMe2", "ωB97M-V": 6.82, "PBE0-D3(BJ)": 6.84, "r²SCAN-D4": 6.86, "B2GP-PLYP-D3(BJ)": 6.86, "CCSD(T)": 6.88}, {"member": "TiCpMe2", "ωB97M-V": 7.0, "PBE0-D3(BJ)": 6.86, "r²SCAN-D4": 6.69, "B2GP-PLYP-D3(BJ)": 6.75, "CCSD(T)": 6.88}, {"member": "TiCp2Me2", "ωB97M-V": 8.33, "PBE0-D3(BJ)": 8.07, "r²SCAN-D4": 7.94, "B2GP-PLYP-D3(BJ)": 8.24}], "agreement": {"margin": 0.05, "all methods": {"on_each_member's_sign": {"agree": 3, "disagree": 0}, "on_each_pair's_order": {"agree": 2, "disagree": 1}}, "PBE0-D3(BJ) against ωB97M-V": {"on_each_member's_sign": {"agree": 3, "disagree": 0}, "on_each_pair's_order": {"agree": 2, "disagree": 0, "too_close_to_tell": 1}, "mean_difference": -0.127, "mean_absolute_difference_as_percent_of_the_mean_size": 1.9, "mean_absolute_difference_in_changes_between_members_as_percent_of_their_mean_size": 18.5}, "r²SCAN-D4 against ωB97M-V": {"on_each_member's_sign": {"agree": 3, "disagree": 0}, "on_each_pair's_order": {"agree": 2, "disagree": 1}, "mean_difference": -0.22, "mean_absolute_difference_as_percent_of_the_mean_size": 3.3, "mean_absolute_difference_in_changes_between_members_as_percent_of_their_mean_size": 28.5}, "B2GP-PLYP-D3(BJ) against ωB97M-V": {"on_each_member's_sign": {"agree": 3, "disagree": 0}, "on_each_pair's_order": {"agree": 2, "disagree": 1}, "mean_difference": -0.1, "mean_absolute_difference_as_percent_of_the_mean_size": 1.7, "mean_absolute_difference_in_changes_between_members_as_percent_of_their_mean_size": 19.2}, "CCSD(T) against ωB97M-V": {"on_each_member's_sign": {"agree": 2, "disagree": 0}, "on_each_pair's_order": {"agree": 0, "disagree": 0, "too_close_to_tell": 1}, "mean_difference": -0.03, "mean_absolute_difference_as_percent_of_the_mean_size": 1.3, "mean_absolute_difference_in_changes_between_members_as_percent_of_their_mean_size": 100.0}}}, {"quantity": "the adiabatic ionisation energy, in eV", "methods_and_checks": ["Single points in PySCF, in a triple-zeta basis with diffuse functions (quadruple zeta for CCSD(T)), on ωB97X-D3(BJ) structures, with a shared spin–orbit shift and, unless the value is vertical, zero-point energy. A member may never have been made. Each ion has the lowest form that any start reached. Other isomers weren't searched for, and may lie lower. The check that follows covers only the members that are marked as within it. On 23 measured adiabatic ionisation energies of transition metals' compounds (small oxides, carbonyls, Cp compounds and three monofluorides), ωB97M-V is off by a mean of 0.22 eV (2.9%), which passes the limit of 5% that was set beforehand, as do its trends."], "members": [{"member": "TiMe2", "ωB97M-V": 6.66, "PBE0-D3(BJ)": 6.68, "r²SCAN-D4": 6.7, "B2GP-PLYP-D3(BJ)": 6.7, "CCSD(T)": 6.72}, {"member": "TiCpMe2", "ωB97M-V": 6.77, "PBE0-D3(BJ)": 6.62, "r²SCAN-D4": 6.45, "B2GP-PLYP-D3(BJ)": 6.5, "CCSD(T)": 6.59}, {"member": "TiCp2Me2", "ωB97M-V": 7.61, "PBE0-D3(BJ)": 7.46, "r²SCAN-D4": 7.43, "B2GP-PLYP-D3(BJ)": 7.51}], "agreement": {"margin": 0.05, "all methods": {"on_each_member's_sign": {"agree": 3, "disagree": 0}, "on_each_pair's_order": {"agree": 2, "disagree": 1}}, "PBE0-D3(BJ) against ωB97M-V": {"on_each_member's_sign": {"agree": 3, "disagree": 0}, "on_each_pair's_order": {"agree": 2, "disagree": 1}, "mean_difference": -0.0933, "mean_absolute_difference_as_percent_of_the_mean_size": 1.5, "mean_absolute_difference_in_changes_between_members_as_percent_of_their_mean_size": 17.9}, "r²SCAN-D4 against ωB97M-V": {"on_each_member's_sign": {"agree": 3, "disagree": 0}, "on_each_pair's_order": {"agree": 2, "disagree": 1}, "mean_difference": -0.153, "mean_absolute_difference_as_percent_of_the_mean_size": 2.6, "mean_absolute_difference_in_changes_between_members_as_percent_of_their_mean_size": 37.9}, "B2GP-PLYP-D3(BJ) against ωB97M-V": {"on_each_member's_sign": {"agree": 3, "disagree": 0}, "on_each_pair's_order": {"agree": 2, "disagree": 1}, "mean_difference": -0.11, "mean_absolute_difference_as_percent_of_the_mean_size": 1.9, "mean_absolute_difference_in_changes_between_members_as_percent_of_their_mean_size": 32.6}, "CCSD(T) against ωB97M-V": {"on_each_member's_sign": {"agree": 2, "disagree": 0}, "on_each_pair's_order": {"agree": 0, "disagree": 1}, "mean_difference": -0.06, "mean_absolute_difference_as_percent_of_the_mean_size": 1.8, "mean_absolute_difference_in_changes_between_members_as_percent_of_their_mean_size": 218.2}}}, {"quantity": "the adiabatic electron affinity, in eV", "methods_and_checks": ["Single points in PySCF, in a triple-zeta basis with diffuse functions (quadruple zeta for CCSD(T)), on ωB97X-D3(BJ) structures, with a shared spin–orbit shift and, unless the value is vertical, zero-point energy. A member may never have been made. Each ion has the lowest form that any start reached. Other isomers weren't searched for, and may lie lower. The check that follows covers only the members that are marked as within it. On 36 measured adiabatic electron affinities of transition metals' compounds (mostly oxides and carbonyls, with only two halides), ωB97M-V is off by a mean of 0.20 eV (9.8%), which passes the limit of 12% that was set beforehand, as do its trends."], "members": [{"member": "TiMe2", "note": "In ωB97M-V, TiMe2⁻ is a mixture of spins (⟨S²⟩ is 1.05, against 0.75 for a pure doublet), and no energy is corrected for that.", "ωB97M-V": 0.52, "PBE0-D3(BJ)": 0.46, "r²SCAN-D4": 0.45, "B2GP-PLYP-D3(BJ)": 0.41, "CCSD(T)": 0.64}, {"member": "TiCpMe2", "ωB97M-V": 0.63, "PBE0-D3(BJ)": 0.59, "r²SCAN-D4": 0.59, "B2GP-PLYP-D3(BJ)": 0.49, "CCSD(T)": 0.54}, {"member": "TiCp2Me2", "ωB97M-V": 0.87, "PBE0-D3(BJ)": 0.75, "r²SCAN-D4": 0.7, "B2GP-PLYP-D3(BJ)": 0.44}], "agreement": {"margin": 0.05, "all methods": {"on_each_member's_sign": {"agree": 3, "disagree": 0}, "on_each_pair's_order": {"agree": 0, "disagree": 1, "too_close_to_tell": 2}}, "PBE0-D3(BJ) against ωB97M-V": {"on_each_member's_sign": {"agree": 3, "disagree": 0}, "on_each_pair's_order": {"agree": 3, "disagree": 0}, "mean_difference": -0.0733, "mean_absolute_difference_as_percent_of_the_mean_size": 10.9, "mean_absolute_difference_in_changes_between_members_as_percent_of_their_mean_size": 22.9}, "r²SCAN-D4 against ωB97M-V": {"on_each_member's_sign": {"agree": 3, "disagree": 0}, "on_each_pair's_order": {"agree": 3, "disagree": 0}, "mean_difference": -0.0933, "mean_absolute_difference_as_percent_of_the_mean_size": 13.9, "mean_absolute_difference_in_changes_between_members_as_percent_of_their_mean_size": 37.1}, "B2GP-PLYP-D3(BJ) against ωB97M-V": {"on_each_member's_sign": {"agree": 3, "disagree": 0}, "on_each_pair's_order": {"agree": 1, "disagree": 0, "too_close_to_tell": 2}, "mean_difference": -0.227, "mean_absolute_difference_as_percent_of_the_mean_size": 33.7, "mean_absolute_difference_in_changes_between_members_as_percent_of_their_mean_size": 91.4}, "CCSD(T) against ωB97M-V": {"on_each_member's_sign": {"agree": 2, "disagree": 0}, "on_each_pair's_order": {"agree": 0, "disagree": 1}, "mean_difference": 0.015, "mean_absolute_difference_as_percent_of_the_mean_size": 18.3, "mean_absolute_difference_in_changes_between_members_as_percent_of_their_mean_size": 190.9}}}, {"quantity": "the peak of the total cross section for ionisation by electrons, in Å²", "methods_and_checks": ["The binary-encounter-Bethe (BEB) model, on PySCF's Hartree–Fock orbitals with its threshold moved to DFT's ionisation energy, or on G₀W₀'s levels from ωB97X-D3(BJ). Both have core potentials beyond Ne. On 1 measured peak cross section of a transition metal's compound, BEB on Hartree–Fock's levels is off by 0.30 Å² (2.0%), but that is too few to judge."], "members": [{"member": "TiMe2", "BEB on Hartree–Fock's levels": 10.8, "BEB on G₀W₀'s levels": 12.1}, {"member": "TiCpMe2", "BEB on Hartree–Fock's levels": 20.7, "BEB on G₀W₀'s levels": 23.3}, {"member": "TiCp2Me2", "BEB on Hartree–Fock's levels": 31.0, "BEB on G₀W₀'s levels": 35.9}], "agreement": {"BEB on G₀W₀'s levels against BEB on Hartree–Fock's levels": {"on_each_member's_sign": {"agree": 3, "disagree": 0}, "on_each_pair's_order": {"agree": 3, "disagree": 0}, "mean_difference": 2.93, "mean_absolute_difference_as_percent_of_the_mean_size": 14.1, "mean_absolute_difference_in_changes_between_members_as_percent_of_their_mean_size": 17.8}}}, {"quantity": "the mean static electronic polarisability, in Å³", "methods_and_checks": ["ωB97M-V without its VV10 term, in PySCF, with all electrons in x2c-TZVPPall and diffuse functions. The polarisability is the electronic part alone, from the dipole in small static fields. The check that follows covers only the members that are marked as within it. On 16 measured polarisabilities (of hydrides, halides, three metallocenes and OsO4), ωB97M-V is off by a mean of 0.31 Å³ (3.6%), which passes the limit of 6% that was set beforehand, as do its trends."], "members": [{"member": "TiMe2", "ωB97M-V": 12.8}, {"member": "TiCpMe2", "ωB97M-V": 17.1}, {"member": "TiCp2Me2", "ωB97M-V": 24.5}]}]}